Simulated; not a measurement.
{"formula": "Rh4Zn2SnSi", "space_group": "P4/mmm", "property": "electric field gradients and quadrupole couplings", "method": {"name": "r²SCAN", "program": "dft", "known_error": "In our tests on 74 crystals, 83 quadrupole couplings of various elements lay typically 10% from the measured ones, and within 25% four times in five, though small ones can be far off."}, "notes": ["The gradients are for atoms at rest. Vzz is the tensor's principal value of largest size. A coupling is the size of eQVzz/h, for the isotope's tabulated quadrupole moment Q (Stone, IAEA, INDC(NDS)-0833, 2021). A site's number counts its element's sites in the structure's order.", "Spin–orbit coupling is left out, which can move the gradients at and beside Sn. In our tests it moved some heavy elements' by next to nothing, and Bi's in Bi₂Se₃ by over half."], "caution": "Some of these results are doubtful; see the notes after them.", "values": {"sites": {"Rh": {"Vzz_1e21_V_per_m2": 2.55, "asymmetry": 0.37}, "Zn1": {"Vzz_1e21_V_per_m2": -1.09, "asymmetry": 0.0, "Vzz_axis": "along c", "isotope": "67Zn", "quadrupole_coupling_size_MHz": 3.21, "highest_NQR_line_MHz": 0.964}, "Zn2": {"Vzz_1e21_V_per_m2": -1.65, "asymmetry": 0.0, "Vzz_axis": "along c", "isotope": "67Zn", "quadrupole_coupling_size_MHz": 4.85, "highest_NQR_line_MHz": 1.46}, "Sn": {"Vzz_1e21_V_per_m2": -6.57, "asymmetry": 0.0}, "Si": {"Vzz_1e21_V_per_m2": -0.57, "asymmetry": 0.0}}}, "structure": {"cell": {"a": 4.137, "c": 6.494}, "sites": [["Rh", "4i", 0, 0.5, 0.2277], ["Zn", "1a", 0, 0, 0], ["Zn", "1d", 0.5, 0.5, 0.5], ["Sn", "1b", 0, 0, 0.5], ["Si", "1c", 0.5, 0.5, 0]], "relaxed_in": "r²SCAN", "starting_structure": "a calculated one from the Open Quantum Materials Database"}, "ground_state": {"method": "r²SCAN", "program": "dft", "energy_above_hull_meV_per_atom": 38, "magnetic_order": "none"}, "notes_on_the_results": {"notes": ["At Rh, Sn and Si, a coarser mesh of k-points may change the gradient by up to a quarter, or by 0.04 × 10²¹ V/m² where it is small."]}, "run_times": {"this_property": ["r²SCAN single point with electric field gradients (8 atoms, 3,528 k-points): 15 s on 16 vCPUs (AMD EPYC).", "r²SCAN single point with electric field gradients (8 atoms, 1,690 k-points): 22 s on 4 vCPUs (AMD EPYC).", "Together these used 5.5 vCPU-minutes."]}}